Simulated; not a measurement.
{"formula": "Zr2NiAl5", "space_group": "Pbam", "property": "relaxed structure and formation energy", "method": {"name": "r²SCAN", "program": "dft", "known_error": "On alloys and other crystals with few anions or none in our tests, it missed measured formation enthalpies by 0.05 eV per atom and volumes by 1.5% on average. Its competing phases and elements may have used any of our builds. Put on one zero, their energies agreed within 0.13 meV per atom in nine of ten, but about one magnetic run in fifty ended in another state."}, "notes": ["A learned potential took the relaxation's first steps, and DFT finished it. No distortion of lower symmetry was looked for, except any that an order of spins or orbitals brings, so the crystal may be unstable against one.", "The hull is built from a list of measured and predicted phases of these elements, in the same method. Most of those were relaxed by a learned potential and then loosely by DFT, which in a few left the potential's cell as it was.", "In our tests the cohesive energies of 22 transition metals missed by 0.4 eV per atom on average, and a compound carries its elements' errors in proportion.", "The states at the Fermi level are averaged over about 0.1 eV.", "A label such as Al1 counts that element's sites, in the structure's order.", "The formation energy is relative to ω-Zr (lower in r²SCAN than its usual form), ferromagnetic fcc Ni and fcc Al.", "Our list of phases has no other structure of this formula, so none was compared."], "structure": {"cell": {"a": 5.697, "b": 11.366, "c": 4.036}, "sites": [["Zr", "4g", 0.2291, 0.3685, 0], ["Ni", "2b", 0, 0, 0.5], ["Al", "2d", 0, 0.5, 0.5], ["Al", "4g", 0.2217, 0.1134, 0], ["Al", "4h", 0.0068, 0.7621, 0.5]], "relaxed_in": "r²SCAN", "before_relaxation": {"source": "a calculated one from the Alexandria database", "space_group": "Pbam", "cell": {"a": 5.729, "b": 11.407, "c": 4.063}, "sites": [["Zr", "4g", 0.2251, 0.3676, 0], ["Ni", "2b", 0, 0, 0.5], ["Al", "2d", 0, 0.5, 0.5], ["Al", "4g", 0.2181, 0.1122, 0], ["Al", "4h", 0.01, 0.7624, 0.5]]}}, "values": {"formation_energy_eV_per_atom": -0.558, "energy_above_hull_meV_per_atom": 75, "cohesive_energy_eV_per_atom": 4.81, "band_gap_eV": 0.0, "states_at_fermi_level_per_eV_per_atom": 0.33, "unenhanced_sommerfeld_coefficient_mJ_per_K2_per_mol_of_atoms": 0.77, "density_g_per_cm3": 4.78, "volume_Å3_per_atom": 16.33, "magnetic_order": "none", "dimensions_of_bonding": 3, "is_polar": false, "nearest_neighbours_Å": {"Ni–Al": 2.7, "Zr–Al": 2.79}, "neighbours": {"Zr": "10 Al at 2.79 to 2.90 Å and 2 Ni at 2.95 Å [cuboctahedron]", "Ni": "8 Al (2 at 2.70, 4 at 2.71 and 2 at 2.85 Å) and 4 Zr at 2.95 Å [cuboctahedron]", "Al1": "4 Zr at 2.83 Å, 2 Ni at 2.85 Å and 6 Al (4 at 2.87 and 2 at 2.98 Å) [cuboctahedron]", "Al2": "2 Ni at 2.71 Å, 6 Al (2 at 2.79, 2 at 2.87 and 2 at 3.05 Å) and 4 Zr (1 at 2.80, 1 at 2.81 and 2 at 2.90 Å) [cuboctahedron]", "Al3": "1 Ni at 2.70 Å, 7 Al at 2.79 to 3.05 Å and 4 Zr (2 at 2.79 and 2 at 2.84 Å) [cuboctahedron]"}, "shortest_distances_of_other_pairs_Å": {"Zr–Zr": 3.92}, "lowest_mixture_of_other_formulas": [{"formula": "ZrAl2", "space_group": "P6_3/mmc", "share_of_atoms": 0.577, "formation_energy_eV_per_atom": -0.607, "structure_is_from": "the Materials Project"}, {"formula": "Zr6Ni7Al16", "space_group": "Fm-3m", "share_of_atoms": 0.279, "formation_energy_eV_per_atom": -0.683, "structure_is_from": "the Materials Project"}, {"formula": "Ni2Al3", "space_group": "P-3m1", "share_of_atoms": 0.144, "formation_energy_eV_per_atom": -0.64, "structure_is_from": "the Materials Project"}], "energy_above_that_mixture_meV_per_atom": 75}, "notes_on_the_results": {"notes": ["The relaxed crystal is itself among the listed phases, one from Alexandria.", "No lower state came from starting with parallel or opposed spins."]}, "run_times": {"relaxation_and_ground_state": ["The learned potential PET-OMat, first guess at the structure, which DFT may not use (16 atoms): 9 s on 4 vCPUs (AMD EPYC).", "r²SCAN single point, 4 runs (16 atoms): from 10 s (150 k-points, light settings) to 18 s (32 k-points, spin-polarised) on 4 vCPUs (AMD EPYC), summing to 51 s.", "r²SCAN single point, 9 runs: from 7 s (16 atoms, 324 k-points) to 31 s (32 atoms, 81 k-points, spin-polarised, light settings) on 16 vCPUs (AMD EPYC), summing to 2.1 min.", "r²SCAN relaxation (16 atoms, 140 k-points, 6 steps): 10 s on 16 vCPUs (AMD EPYC).", "r²SCAN single point with band energies (16 atoms, 180 k-points, bands at 170 k-points): 11 s on 16 vCPUs (AMD EPYC).", "Together these used 44 vCPU-minutes."]}}